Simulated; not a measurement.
{"formula": "Fe2Co", "space_group": "Cmcm", "property": "magnetocrystalline anisotropy and orbital moments", "method": {"name": "r²SCAN with spin–orbit coupling, in the projected form, by second variation, summed by tetrahedra", "program": "dft", "known_error": "On 20 ferromagnetic metals in our tests, given their measured structures and orders, it had the measured easy direction for 16 and the anisotropy constant within a factor of two for 10, but another order can reverse its sign. r²SCAN has no unique form for spins that can tilt. On 60 random magnets with small cells, in the DFT code but with smearing, older PAW data and coarser k-meshes, the spin–orbit part in its multicollinear form, which we trust less, differed from the projected form's by a median of 21%, and had the other sign for 6. In the projected form, second variation came within 10% of self-consistent runs for 56 of the 58 of those that had both."}, "notes": ["The anisotropy is for 0 K, and includes the dipolar energy. We haven't tested the orbital moments against measurements.", "An element's sites are numbered as they come in the structure.", "The remaining notes are on the crystal's structure and ground state.", "r²SCAN can give a metal moments that are too large, or that the real one lacks, and can choose the wrong order."], "caution": "Some of these results are doubtful; see the notes after them.", "values": {"anisotropy_constant_MJ_per_m3": 0.012, "anisotropy_energy_meV_per_magnetic_atom": 0.0009, "easy_axis": "b", "hard_axis": "c", "direction_is_clear_of_the_k_point_error": false, "spin_magnetisation_T": 2.48, "orbital_moments_μB": {"spins along b": {"Fe1": 0.052, "Fe2": 0.05, "Co": 0.067}, "spins along a": {"Fe1": 0.052, "Fe2": 0.05, "Co": 0.067}}}, "measured": ["Measured on Fe2Co (phase not stated): saturation magnetisation 2.43 T (298 K, saturation induction, approximate composition)."], "structure": {"cell": {"a": 2.832, "b": 12.143, "c": 4.01}, "sites": [["Fe", "4c", 0, 0.0824, 0.25], ["Fe", "4c", 0, 0.753, 0.25], ["Co", "4c", 0, 0.4173, 0.25]], "relaxed_in": "r²SCAN", "starting_structure": "a calculated one from the Alexandria database"}, "ground_state": {"method": "r²SCAN", "program": "dft", "energy_above_hull_meV_per_atom": 0, "magnetic_order": "ferromagnetic"}, "notes_on_the_results": {"notes": ["Spin–orbit coupling is added to the collinear state by second variation. In r²SCAN the spin moments within atomic spheres are Fe1 2.99, Fe2 2.82, Co 1.93 μB. The magnetic atoms are taken to be those of Fe1, Fe2 and Co.", "The easiest direction comes out as b. Spins along a cost 0.0009 meV per magnetic atom more, and along c, the hardest, 0.0102. The barrier between the first two is K = 0.012 MJ/m³, to within about 0.040 from the k-points and how they are summed. K is too near its error, so which direction is easier isn't settled.", "In meV per magnetic atom, the energy along a less that along b is made of −0.0004 from spin–orbit coupling in second variation with smearing, +0.0023 from removing the smearing and −0.0010 from the dipolar fields between the atoms (without a sample's shape). Half the change in each element's spin–orbit energy is Fe +0.0045, Co −0.0053. That splits what two elements cause together equally between them, and would add up to the first part if second order were exact. The shares leave out what removing the smearing adds, so they are at best a rough guide to which element causes the anisotropy.", "Orbital moments are means over a site's atoms, projected on orthogonalised (Löwdin) atomic orbitals, in second variation, and positive where parallel to the atom's spin.", "The anisotropy field 2|K|/M would be 0.0122 T and the hardness 0.05, but no field, magnetic hardness or energy product is given as a value, since K's sign isn't settled.", "The elements' parts nearly cancel, so second variation may be far off a self-consistent result.", "The dipolar part is summed over the spin density of the run without spin–orbit coupling. It leaves out each atom's field on itself, taking an atom to be all the points that lie nearest to it.", "In its projected form, r²SCAN sees the spin density only along the direction that is being tested, so a tilt of the spins away from that direction has no exchange field.", "The finest k-mesh has 5,400 points. The directions' energies are summed on it by tetrahedra, which have no smearing but converge more slowly with the k-mesh. The density, the spin and orbital moments and the elements' shares have a Gaussian smearing of 0.1 eV. The PAW data and the cutoff, of 561 eV, are the defaults of the DFT code."]}, "run_times": {"this_property": ["r²SCAN single point (6 atoms, 675 k-points, spin-polarised): 18 s on 4 vCPUs (Intel Xeon).", "NumPy and SciPy, dipolar sum over the spin density: 2 s on 4 vCPUs (Intel Xeon).", "r²SCAN single point with force-theorem magnetic anisotropy, continued from the converged state (6 atoms, 675 k-points, 5,400-point k-mesh for the non-self-consistent bands, spin-polarised): 3.3 min on 4 vCPUs (Intel Xeon).", "Together these used 15 vCPU-minutes."]}}